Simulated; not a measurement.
{"formula": "K2NaBP2", "space_group": "C2/m", "property": "orbital make-up of the electronic states", "method": {"name": "r²SCAN+rVV10, with Löwdin's projections of the states", "program": "our DFT code", "known_error": "In our tests on 61 crystals, our DFT code and VASP agreed within 0.05 eV on a centre and 1 point on a share nine times in ten, but another choice of orbitals often changes a share by 10 to 60% of itself, and typically moves a centre by 0.1 eV, or by 0.3 for an early metal's d and 0.7 for a metal's p."}, "notes": ["Our DFT code projects the states on free atoms' orbitals, made orthogonal by Löwdin's method, and our own script averages over energy, so counts and shares are approximate.", "A shell's centre is the mean energy of the middle 80% of its filled states, over all its element's atoms, and its marks are the means around their 10% and 90% points. Its count includes its share of the bonds, so a formally empty shell has one too.", "Energies are from the valence-band top, and states are counted down to −17 eV. A shell may have gaps between its marks, so its centre is a mean and needn't be a level. Weight in a distant band can pull a mark far out, and the centre too.", "The shares of the highest filled and the lowest empty state are means over any states that are degenerate with them. Those within 0.3 eV can differ, since a flatter band nearby can outweigh that state.", "The remaining notes are on the crystal's structure and ground state.", "The gap in r²SCAN+rVV10 is typically 20 to 30% too narrow, by our tests."], "caution": "Some of these results are doubtful; see the notes after them.", "structure": {"cell": {"a": 12.406, "b": 4.959, "c": 12.019, "beta": 120.44}, "sites": [["K", "4i", 0.3234, 0, 0.4086], ["K", "4i", 0.4844, 0, 0.8227], ["Na", "4i", 0.2022, 0, 0.8669], ["B", "2a", 0, 0, 0], ["B", "2c", 0, 0, 0.5], ["P", "4i", 0.0323, 0, 0.3722], ["P", "4i", 0.1654, 0, 0.0896]], "relaxed_in": "r²SCAN+rVV10", "starting_structure": "a measured one from the Crystallography Open Database"}, "values": {"filled_shells": {"K 3p": {"electrons_per_atom": 6.0, "centre_eV": -14.23, "lower_mark_eV": -14.5, "upper_mark_eV": -14.0}, "B 2p": {"electrons_per_atom": 2.5, "centre_eV": null, "lower_mark_eV": null, "upper_mark_eV": -1.9}, "P 3p": {"electrons_per_atom": 4.2, "centre_eV": -1.83, "lower_mark_eV": -4.2, "upper_mark_eV": -0.4}}, "shares_within_0.3_eV_of_the_valence_band_top_percent": {"P 3p": 95, "the rest": 5}, "shares_within_0.3_eV_of_the_conduction_band_bottom_percent": {"B 2p": 37, "P 3p": 13, "the rest": 51}, "shares_of_the_highest_filled_state_percent": {"P 3p": 97, "the rest": 3}, "shares_of_the_lowest_empty_state_percent": {"B 2p": 45, "P 3p": 13, "the rest": 42}}, "ground_state": {"method": "r²SCAN+rVV10", "program": "our DFT code", "energy_above_hull_meV_per_atom": 0, "magnetic_order": "none"}, "notes_on_the_results": {"notes": ["Part of B 2p lies far down, among the s bands, which pull its lower mark down to −9.8 eV, and can pull its centre too, which comes out at −4.00 eV, so neither is given as a value.", "The highest energy at which K 3p holds most of the states is −13.92 eV, and the next band begins 2.70 eV above that.", "The rest of the states lies in shells that aren't named, such as most elements' outer s, or in no orbital, as between the atoms. At the conduction-band bottom it is so large that the named shells are a poor description. Most metals' empty p shells aren't projected on, so their neighbours' counts and shares take in part of that weight."]}, "run_times": {"this_property": ["Our DFT code, r²SCAN+rVV10 single point with density of states (12 atoms, 6×6×6 k-mesh, 13×13×13 k-mesh for the density of states): 51 s on 16 vCPUs (AMD EPYC)."]}}